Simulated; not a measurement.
{"formula": "Ti5Si2Bi2", "space_group": "Cmce", "property": "optical response and colour of a metal", "method": {"name": "r²SCAN", "program": "dft", "known_error": "In our tests on 21 metals, its reflectance near 633 nm missed the measured one by 4 percentage points in the median, but by 19 to 28 in copper, TiN and AuAl₂, and in an earlier test by 38 in VN."}, "notes": ["The spectrum is that of independent particles, without local fields or spin–orbit coupling. The free electrons' damping isn't calculated, but taken as 0.1 eV. The transitions between bands are smeared by 0.1 eV, and their lifetimes, which would smooth peaks and dips, are left out.", "A reflectance is a flat surface's at normal incidence, and the colour is that of its mirror reflection in daylight. They and ε are means over polarisations. The film is free-standing and has that mean ε, and the sunlight is AM1.5G. The sphere is far smaller than the wavelength, and a value for a range is a mean over photon energy.", "The lowest plasmon is taken as the first energy at which ε₁ rises through zero with an ε₂ under 2, or under 5 if that zero is sharp. The strongest peak of energy loss can lie far higher. Over 8 eV ε₁ often grazes zero, so the plasmon can be many eV wide, and another zero could have counted. Its energy hasn't been tested against measurement."], "values": {"unscreened_plasma_energy_of_free_electrons_eV": 1.8, "least_unscreened_plasma_energy_over_polarisations_eV": 1.58, "polarisation_of_plasmon_and_onset": "along c", "lowest_plasmon_eV": 17.59, "interband_onset_eV": null, "reflectance_percent": {"450 nm": 43, "550 nm": 46, "633 nm": 47, "650 nm": 48}, "permittivity_at_633_nm": {"ε1": 3.6, "ε2": 16}, "interband_ε2": {"0.5 eV": 67, "0.75 eV": 54, "1 eV": 36, "1.25 eV": 27, "1.5 eV": 22, "2 eV": 16, "3 eV": 14, "5 eV": 11}, "colour_CIELAB": {"L*": 73, "a*": 0, "b*": 3, "C*": 3}, "sunlight_absorbed_by_an_opaque_piece_percent": 47, "daylight_through_a_10_nm_film_percent": 29, "width_of_hyperbolic_range_eV": 0.0, "absorption_of_a_small_sphere_in_water_um2_per_um3": {"400 to 700 nm": 14, "700 to 1350 nm": 5.8}, "mean_interband_ε2_from_800_to_2500_nm": 40}, "structure": {"cell": {"a": 13.807, "b": 6.927, "c": 6.876}, "sites": [["Ti", "4a", 0, 0, 0], ["Ti", "16g", 0.1144, 0.1644, 0.3295], ["Si", "8f", 0, 0.1265, 0.6248], ["Bi", "8d", 0.2116, 0, 0]], "relaxed_in": "r²SCAN", "starting_structure": "a calculated one from the Alexandria database"}, "ground_state": {"method": "r²SCAN", "program": "dft", "energy_above_hull_meV_per_atom": 38, "magnetic_order": "none"}, "notes_on_the_results": {"notes": ["The free electrons' plasma energy is 1.80 eV (1.6 along a, 1.8 along b and 2.0 along c). The plasmon is given for light polarised along c, where the crystal conducts best. That polarisation's ε₁ first rises through zero at 0.28 eV, but with an ε₂ of 89 that is too damped to count as a plasmon. The lowest zero that is sharp, or has little loss, is the plasmon at 17.59 eV.", "For light polarised along c, the ε₂ of the transitions between bands is already over 1 at 0.3 eV, the lowest energy that is looked at, so no onset is given. A clear window, in which it stays under 1 just above the plasmon, is looked for only where the plasmon lies under 5 eV.", "At 633 nm, depending on the polarisation, it reflects 46% along a, 46% along b and 51% along c, a contrast of 5 points.", "The absorption of a small sphere of it in water has no strong, clear peak between 0.5 and 5 eV, but rises to 46 μm² per μm³ by 5 eV. The sphere's plasmon needs ε₁ near −3.5 and a small ε₂.", "From 4.37 eV to 4.89 eV, ε₁ is negative for one polarisation and positive for another, and that is the widest of several such stretches. But to count as hyperbolic it has to be larger in size than ε₂ in both, and no such range is 0.05 eV wide. Within that stretch it comes nearest at 4.68 eV, where ε is 1.6 + 13i along a, −1.4 + 11i along b and −1.5 + 12i along c."]}, "run_times": {"this_property": ["r²SCAN single point with independent-particle optics (18 atoms, 200 k-points, 100-point k-mesh for the optics, 246 bands, k·p interpolation between the k-points): 39 s on 16 vCPUs (AMD EPYC)."]}}